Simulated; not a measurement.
{"formula": "Rb2SrCaAs2", "space_group": "P-4m2", "property": "relaxed structure and formation energy", "method": {"name": "r²SCAN+rVV10", "program": "dft"}, "notes": ["A learned potential took the relaxation's first steps, and DFT finished it. No distortion of lower symmetry was looked for, except any that an order of spins or orbitals brings, so the crystal may be unstable against one.", "The hull is built from a list of measured and predicted phases of these elements, in the same method. Most of those were relaxed by a learned potential and then loosely by DFT, which in a few left the potential's cell as it was.", "The formation energy is relative to bcc Rb, fcc Sr (ferromagnetic in r²SCAN+rVV10, unlike the real metal; the moments lower that metal by about 8 meV per Sr atom), fcc Ca and grey As.", "Our list of phases has no other structure of this formula, so none was compared.", "The gap in r²SCAN+rVV10 is typically 20 to 30% too narrow, by our tests."], "structure": {"cell": {"a": 5.263, "c": 7.928}, "sites": [["Rb", "2g", 0, 0.5, 0.3764], ["Sr", "1a", 0, 0, 0], ["Ca", "1b", 0.5, 0.5, 0], ["As", "2g", 0, 0.5, 0.8095]], "relaxed_in": "r²SCAN+rVV10", "before_relaxation": {"source": "a calculated one from the Open Quantum Materials Database", "space_group": "P-4m2", "cell": {"a": 5.315, "c": 8.04}, "sites": [["Rb", "2g", 0, 0.5, 0.378], ["Sr", "1a", 0, 0, 0], ["Ca", "1b", 0.5, 0.5, 0], ["As", "2g", 0, 0.5, 0.8109]]}}, "values": {"formation_energy_eV_per_atom": -0.995, "energy_above_hull_meV_per_atom": 26, "cohesive_energy_eV_per_atom": 2.99, "band_gap_eV": 1.55, "gap_is_direct": false, "least_direct_gap_eV": 1.66, "density_g_per_cm3": 3.39, "volume_Å3_per_atom": 36.6, "magnetic_order": "none", "dimensions_of_bonding": 3, "is_polar": false, "nearest_neighbours_Å": {"Ca–As": 3.03, "Sr–As": 3.03, "Rb–As": 3.43}, "neighbours": {"Rb": "5 As (1 at 3.43 and 4 at 4.00 Å), 2 Sr at 3.98 Å and 2 Ca at 3.98 Å [1 more As at 4.49 Å]", "Sr": "4 As at 3.03 Å [SrAs₄ tetrahedron, angles 104 to 120°]", "Ca": "4 As at 3.03 Å [CaAs₄ tetrahedron, angles 104 to 120°]", "As": "2 Sr at 3.03 Å, 2 Ca at 3.03 Å and 5 Rb (1 at 3.43 and 4 at 4.00 Å)"}, "shortest_distances_of_other_pairs_Å": {"Sr–Ca": 3.72}, "lowest_mixture_of_other_formulas": [{"formula": "RbCaAs", "space_group": "P4/nmm", "share_of_atoms": 0.5, "formation_energy_eV_per_atom": -1.045, "structure_is_from": "the Materials Project"}, {"formula": "RbSrAs", "space_group": "Pnma", "share_of_atoms": 0.5, "formation_energy_eV_per_atom": -0.999, "structure_is_from": "OQMD"}], "energy_above_that_mixture_meV_per_atom": 26}, "notes_on_the_results": {"notes": ["Through its 4 As, Sr shares edges with 4 Ca, and corners with 4 Sr (Sr–As–Sr 120°). Through its 4 As, Ca shares edges with 4 Sr, and corners with 4 Ca (Ca–As–Ca 120°). That count leaves out Rb.", "The strongest bonds, judged by their lengths, form layers, but the longer bonds between those, of which the shortest is Rb–As at 4.00 Å, add up to enough for the network to count as three-dimensional.", "No moments survive from a start with parallel spins.", "The band gap is indirect, from M to Γ. The least direct gap lies at Γ."], "on_the_method": {"known_error": "On compounds with a large volume per atom in our tests, it missed measured formation enthalpies by 0.06 eV per atom and volumes by 1.7% on average. Its competing phases and elements may have used any of our builds. Put on one zero, their energies agreed within 0.13 meV per atom in nine of ten, but about one magnetic run in fifty ended in another state."}}, "run_times": {"relaxation_and_ground_state": ["The learned potential PET-MAD, first guess at the structure, which DFT may not use (6 atoms): 15 s on 4 vCPUs (AMD EPYC).", "r²SCAN+rVV10 single point (6 atoms, 36 k-points, spin-polarised): 10 s on 4 vCPUs (Intel Xeon).", "r²SCAN+rVV10 relaxation (6 atoms, 36 k-points, 7 steps): 15 s on 4 vCPUs (Intel Xeon).", "r²SCAN+rVV10 relaxation (6 atoms, 245 k-points, 2 steps): 6 s on 16 vCPUs (Intel Xeon).", "r²SCAN+rVV10 single point with band energies, 2 runs (6 atoms, 36 k-points): 9 s (bands at 6 k-points) and 13 s (bands at 40 k-points) on 4 vCPUs (Intel Xeon).", "Together these used 5.7 vCPU-minutes."]}}